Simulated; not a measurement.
{"material": "amorphous SiO₂/largely crystalline HfO₂ with an oxide layer of 50% Mg and 50% Sr", "family": "dipole layers between amorphous silica and largely crystalline hafnia", "design": {"dopant": "Mg", "codopant": "Sr", "share": 50}, "added_cations_1e14_per_cm2": {"Mg": 3.63, "Sr": 3.63}, "method": "Learned potentials made this structure. NEP89 quenched the two films, and PET-MAD relaxed them, and then, with every mass set to 25 u, melted the middle of the stack at 5000 K, held it at 3200 K for 4.5 ps, cooled it to 1400 K in 9 ps and then to 100 K, and relaxed it. r²SCAN at 500 eV (PAW, Γ point, dipole correction) then relaxed it for up to 12 steps, towards 0.12 eV/Å. Atoms tagged 0 stayed where the potentials put them, and those tagged 2 moved as one body. The undoped stacks' and crystalline oxides' values were calculated beforehand in the DFT code, with the same PAW files. A threshold shift is the vacuum step of a blank, which is the same stack with a layer of HfO₂, less this stack's.", "check_against_measurements": "This method missed its check: for six elements, differences between mean shifts were 0.32 V off, where 0.25 was allowed and predicting no change gives 0.44. That supports a large change's direction, and not its size. The other quantities are unchecked. Measured with Sr alone, in other stacks: the most negative of five caps of unknown dose (Kirsch et al., Applied Physics Letters, 2008), whose shifts were 0.25 to 0.6 V in size (Sivasubramani et al., VLSI Symposium 2007).", "limits": "There is no silicon channel, gate metal or fixed charge, and the layer was put at the interface by hand. The potentials have no explicit long-range electrostatics. PET-MAD's energies favour large dipoles more than r²SCAN's do, so it probably exaggerates differences between layers. The slab's free faces can set its gap. The melt's height is fixed by an assumed volume for each oxide, which the added thickness mostly repeats.", "note": "This is one small glass. Its step scatters from glass to glass by 0.6 to 1.2 V, depending on the layer, so only the mean of many is a prediction. A state's shares are as the DFT code divides it among the atoms, and another division would give other shares.", "zero_of_the_shifts": "The blank only adds HfO₂ to HfO₂, which should shift nothing, yet its vacuum step lies 0.26 ± 0.05 V from that of the stack with no layer, for an unknown cause. So the zero of these shifts is unsure by about that much, and those from the blank were mostly more negative than the measured ones.", "threshold_shift_of_all_cells_V": {"mean": -0.717, "standard_error": 0.08, "cells": 128, "mean_from_the_stack_with_no_layer": -0.452}, "r2SCAN": {"vacuum_step_hafnia_less_silica_eV": 0.847, "slab_gap_eV": 3.263, "highest_filled_state_shares": {"Si": 0.0, "O": 0.96, "Hf": 0.04, "Mg": 0.0, "Sr": 0.0}, "lowest_empty_state_shares": {"Si": 0.18, "O": 0.67, "Hf": 0.01, "Mg": 0.04, "Sr": 0.09}, "threshold_shift_V": -2.373, "largest_force_left_eV_per_angstrom": 0.235, "dopants": {"Mg": {"effective_coordination_number": 4.03, "oxygen_bond_angstrom": 2.012, "share_of_its_oxygens_on_Si": 0.53, "share_of_its_oxygens_on_Hf": 0.6}, "Sr": {"effective_coordination_number": 4.63, "oxygen_bond_angstrom": 2.508, "share_of_its_oxygens_on_Si": 0.68, "share_of_its_oxygens_on_Hf": 0.53}}, "Si_O_Si_bridges": 41, "oxygens_on_one_Si": 14, "O_O_bonds": 0}, "structure_from_the_learned_potentials": {"cell_angstrom": [10.5, 10.5, 29.0], "elements": "Si Si O O Si O Si O Si Si O O O O O O Si O O Si O O Si O O O O O Si O O O O Si O O Si Si O O Si O Si Si O O Si Si O O O O O O Si O O O O O O O Si O O Si O Si Si O O Si O O O Hf Hf O Hf Hf O Hf Hf O O O O O O Hf O O O O O O O O O Hf Hf O O O Hf Hf O O O Hf O O O O Hf O Hf O O Hf Hf O Hf Hf Hf Hf O O O O O Hf O Hf O O O O O Hf O O O Hf O O O Mg Sr O Sr Mg Sr O O Mg Mg O Sr O", "tags": "1010111100011110001000011011000000011001111000111010100111000110000100011122122211121221221112212221211211121222212111221211212111222211212111221111111111111111", "positions_angstrom": [[1.047, 4.949, 12.802], [3.743, 7.962, 6.405], [0.974, 6.184, 15.969], [6.683, 7.696, 8.3], [9.612, 2.803, 13.958], [1.226, 7.727, 9.786], [1.357, 7.313, 14.846], [2.697, 5.588, 9.414], [7.82, 4.75, 7.458], [2.595, 2.684, 7.734], [5.491, 1.182, 6.571], [4.194, 10.478, 13.346], [2.773, 8.072, 14.85], [4.137, 8.014, 11.749], [6.028, 9.583, 10.585], [7.615, 5.301, 8.976], [2.109, 6.927, 8.714], [10.08, 1.79, 8.57], [6.348, 6.897, 10.708], [6.416, 6.373, 9.184], [4.412, 10.348, 8.533], [3.906, 3.559, 8.053], [4.159, 0.345, 6.997], [1.23, 9.754, 12.625], [8.043, 7.394, 14.871], [9.396, 4.462, 7.294], [9.554, 8.993, 10.804], [4.304, 1.026, 10.84], [6.806, 7.455, 6.688], [1.114, 6.364, 7.582], [6.284, 1.548, 9.068], [2.072, 2.208, 9.17], [2.573, 7.153, 5.553], [4.028, 4.717, 9.174], [5.128, 5.672, 8.521], [0.288, 1.437, 11.029], [10.495, 8.796, 9.575], [6.64, 1.864, 7.502], [7.368, 5.939, 6.432], [2.595, 4.482, 12.565], [6.498, 7.914, 14.606], [1.135, 6.489, 13.422], [0.946, 0.8, 12.456], [9.496, 8.738, 6.76], [3.752, 9.564, 6.105], [1.523, 3.654, 7.061], [3.896, 1.203, 12.416], [0.816, 1.202, 9.503], [4.472, 4.22, 10.668], [0.493, 5.216, 5.365], [9.099, 2.488, 15.464], [6.892, 3.44, 7.225], [4.674, 2.627, 12.77], [9.544, 8.254, 8.321], [1.056, 6.641, 5.99], [0.319, 3.915, 13.885], [0.912, 10.145, 9.174], [0.052, 5.067, 11.562], [3.296, 7.754, 7.969], [2.926, 1.389, 6.844], [8.011, 1.134, 7.105], [2.322, 1.658, 12.534], [4.163, 4.176, 12.281], [10.473, 7.84, 5.808], [5.292, 7.533, 6.072], [9.605, 1.288, 7.076], [10.063, 10.273, 6.695], [5.314, 0.327, 9.797], [0.107, 3.94, 6.357], [7.954, 8.522, 6.218], [10.096, 2.412, 5.968], [5.679, 8.215, 11.521], [0.404, 2.26, 20.017], [5.52, 7.727, 17.933], [1.939, 4.049, 21.818], [8.659, 0.548, 23.2], [4.555, 0.57, 19.479], [4.657, 7.554, 21.625], [3.412, 0.55, 23.21], [6.073, 2.3, 22.099], [8.142, 0.407, 17.678], [4.354, 8.785, 16.449], [9.589, 0.764, 19.284], [9.91, 4.052, 21.614], [3.385, 4.562, 16.466], [9.909, 0.551, 21.618], [4.708, 2.304, 23.576], [0.004, 8.246, 14.996], [4.658, 0.554, 21.622], [0.826, 5.8, 22.1], [8.135, 7.666, 17.736], [6.559, 8.196, 12.951], [5.275, 10.376, 17.724], [9.907, 7.552, 21.615], [1.938, 7.552, 21.82], [5.32, 6.975, 15.227], [9.956, 2.303, 23.574], [7.516, 9.301, 23.624], [7.516, 5.796, 23.629], [7.026, 9.354, 18.288], [6.073, 9.3, 22.102], [2.966, 7.584, 17.713], [6.201, 9.246, 15.52], [2.266, 2.301, 23.635], [9.398, 6.901, 16.341], [9.652, 7.553, 19.568], [0.661, 5.938, 19.968], [2.267, 9.301, 23.634], [0.609, 9.23, 19.988], [3.411, 7.551, 23.212], [7.188, 0.55, 21.808], [4.658, 4.058, 21.624], [1.938, 0.551, 21.822], [6.248, 4.224, 18.035], [0.825, 2.3, 22.103], [3.626, 2.314, 18.882], [7.753, 3.367, 16.886], [5.866, 2.182, 20.021], [9.957, 9.297, 23.574], [8.662, 7.547, 23.201], [10.094, 4.138, 19.481], [7.515, 2.298, 23.623], [1.683, 9.223, 18.258], [4.316, 7.409, 19.517], [0.824, 9.3, 22.103], [2.192, 5.559, 17.598], [7.188, 4.051, 21.81], [5.795, 5.928, 20.007], [8.712, 5.723, 19.423], [3.457, 5.513, 19.226], [7.185, 7.548, 21.816], [3.411, 4.05, 23.211], [9.957, 5.798, 23.571], [8.661, 4.048, 23.199], [8.805, 2.727, 18.617], [3.296, 9.374, 19.55], [4.708, 5.801, 23.586], [0.897, 4.103, 17.932], [2.265, 5.801, 23.631], [4.862, 3.907, 19.445], [0.189, 7.796, 17.811], [8.583, 9.378, 19.661], [4.71, 9.303, 23.58], [6.071, 5.798, 22.107], [5.889, 9.359, 20.001], [10.348, 1.338, 13.578], [0.417, 0.367, 17.814], [6.485, 3.36, 13.571], [9.506, 0.018, 15.758], [6.375, 3.545, 15.449], [2.175, 2.164, 17.034], [7.036, 6.026, 18.45], [9.148, 3.539, 10.592], [2.833, 10.112, 16.81], [8.615, 5.112, 16.674], [3.032, 8.945, 13.008], [4.964, 5.024, 15.331], [5.2, 4.92, 13.25], [9.454, 7.673, 12.606], [8.371, 3.115, 12.94]]}, "structure_after_r2SCAN": {"cell_angstrom": [10.5, 10.5, 29.0], "elements": "Si Si O O Si O Si O Si Si O O O O O O Si O O Si O O Si O O O O O Si O O O O Si O O Si Si O O Si O Si Si O O Si Si O O O O O O Si O O O O O O O Si O O Si O Si Si O O Si O O O Hf Hf O Hf Hf O Hf Hf O O O O O O Hf O O O O O O O O O Hf Hf O O O Hf Hf O O O Hf O O O O Hf O Hf O O Hf Hf O Hf Hf Hf Hf O O O O O Hf O Hf O O O O O Hf O O O Hf O O O Mg Sr O Sr Mg Sr O O Mg Mg O Sr O", "tags": "1010111100011110001000011011000000011001111000111010100111000110000100011122122211121221221112212221211211121222212111221211212111222211212111221111111111111111", "positions_angstrom": [[1.131, 5.121, 12.534], [3.743, 7.962, 6.405], [0.972, 6.514, 15.597], [6.683, 7.696, 8.3], [9.693, 3.071, 13.77], [1.23, 7.743, 9.769], [1.234, 7.592, 14.412], [2.702, 5.589, 9.41], [7.82, 4.75, 7.458], [2.595, 2.684, 7.734], [5.491, 1.182, 6.571], [4.226, 10.564, 13.447], [2.611, 8.391, 14.451], [4.224, 8.177, 11.492], [6.185, 9.634, 10.427], [7.615, 5.301, 8.976], [2.109, 6.927, 8.714], [10.08, 1.79, 8.57], [6.444, 6.919, 10.694], [6.416, 6.373, 9.184], [4.412, 10.348, 8.533], [3.906, 3.559, 8.053], [4.159, 0.345, 6.997], [1.349, 9.979, 12.336], [7.904, 7.173, 14.567], [9.396, 4.462, 7.294], [9.546, 8.997, 10.803], [4.379, 0.98, 10.917], [6.806, 7.455, 6.688], [1.114, 6.364, 7.582], [6.284, 1.548, 9.068], [2.072, 2.208, 9.17], [2.573, 7.153, 5.553], [4.028, 4.717, 9.174], [5.128, 5.672, 8.521], [0.324, 1.602, 10.983], [10.497, 8.811, 9.589], [6.64, 1.864, 7.502], [7.368, 5.939, 6.432], [2.684, 4.637, 12.442], [6.575, 8.126, 14.395], [1.133, 6.69, 13.015], [1.037, 1.005, 12.383], [9.496, 8.738, 6.76], [3.752, 9.564, 6.105], [1.523, 3.654, 7.061], [3.981, 1.306, 12.485], [0.819, 1.214, 9.499], [4.542, 4.196, 10.611], [0.493, 5.216, 5.365], [9.149, 2.84, 15.25], [6.892, 3.44, 7.225], [4.752, 2.743, 12.75], [9.544, 8.254, 8.321], [1.056, 6.641, 5.99], [0.403, 4.166, 13.682], [0.897, 10.161, 9.17], [0.163, 5.081, 11.267], [3.296, 7.754, 7.969], [2.926, 1.389, 6.844], [8.011, 1.134, 7.105], [2.426, 1.837, 12.53], [4.245, 4.29, 12.233], [10.473, 7.84, 5.808], [5.292, 7.533, 6.072], [9.605, 1.288, 7.076], [10.063, 10.273, 6.695], [5.334, 0.348, 9.783], [0.107, 3.94, 6.357], [7.954, 8.522, 6.218], [10.096, 2.412, 5.968], [5.777, 8.32, 11.374], [0.464, 2.867, 19.38], [5.455, 8.379, 17.299], [1.965, 4.699, 21.17], [8.684, 1.198, 22.552], [4.535, 1.209, 18.864], [4.683, 8.204, 20.977], [3.438, 1.2, 22.562], [6.098, 2.95, 21.452], [7.86, 1.235, 17.03], [4.222, 9.359, 15.834], [9.598, 1.381, 18.83], [9.935, 4.702, 20.966], [3.54, 5.031, 16.732], [9.934, 1.201, 20.97], [4.734, 2.953, 22.928], [-0.219, 8.374, 14.436], [4.683, 1.204, 20.974], [0.851, 6.45, 21.452], [8.124, 8.133, 17.191], [6.671, 8.436, 12.747], [5.139, 10.947, 17.007], [9.932, 8.201, 20.967], [1.964, 8.202, 21.172], [5.196, 7.438, 14.861], [9.982, 2.953, 22.926], [7.542, 9.951, 22.976], [7.541, 6.446, 22.981], [6.908, 9.927, 17.535], [6.098, 9.95, 21.454], [2.933, 8.188, 17.191], [6.662, 9.534, 15.226], [2.291, 2.95, 22.988], [9.372, 7.066, 15.995], [9.565, 8.273, 18.963], [0.754, 6.521, 19.227], [2.292, 9.951, 22.987], [0.518, 9.907, 19.375], [3.436, 8.2, 22.564], [7.213, 1.2, 21.16], [4.684, 4.708, 20.976], [1.963, 1.2, 21.174], [6.178, 4.832, 17.394], [0.851, 2.95, 21.456], [3.463, 2.822, 18.382], [7.664, 3.399, 16.648], [5.796, 2.87, 19.313], [9.983, 9.946, 22.926], [8.687, 8.197, 22.553], [9.971, 4.741, 18.87], [7.54, 2.948, 22.975], [1.651, 9.823, 17.683], [4.354, 8.083, 18.94], [0.85, 9.949, 21.455], [2.025, 6.216, 17.48], [7.214, 4.7, 21.162], [5.811, 6.589, 19.363], [8.733, 6.414, 19.062], [3.387, 6.265, 18.991], [7.21, 8.198, 21.168], [3.436, 4.7, 22.563], [9.982, 6.448, 22.923], [8.686, 4.698, 22.551], [8.64, 3.219, 18.481], [3.243, 10.054, 18.953], [4.733, 6.451, 22.938], [0.808, 4.645, 17.408], [2.29, 6.451, 22.983], [4.638, 4.549, 18.696], [0.169, 8.352, 17.23], [8.514, 10.035, 18.891], [4.735, 9.953, 22.933], [6.096, 6.448, 21.46], [5.882, 9.981, 19.321], [10.435, 1.582, 13.472], [0.288, 0.917, 17.232], [6.58, 3.594, 13.395], [9.38, 0.214, 15.362], [6.318, 3.624, 15.22], [1.982, 2.769, 16.563], [7.132, 6.444, 17.97], [9.199, 3.577, 10.414], [2.673, 10.641, 16.146], [8.7, 5.304, 16.604], [3.046, 9.078, 12.678], [5.133, 5.315, 15.494], [5.311, 5.116, 13.074], [9.151, 7.399, 12.338], [8.469, 3.353, 12.721]]}, "run_times": ["melt and quench of 2 cells with the learned potential PET-MAD, 64 runs (160 atoms): 1,977 to 6,755 s each on 4 vCPUs (AMD EPYC, Intel Xeon).", "r²SCAN relaxation, 128 runs (160 atoms): 87 to 1,146 s each on 16 vCPUs (AMD EPYC, Intel Xeon).", "HSE06 single point, 4 runs (160 atoms): 406 to 487 s each on 16 vCPUs (AMD EPYC)."]}